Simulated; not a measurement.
{"formula": "Cs3Cd2Cl7", "space_group": "I4/mmm", "property": "electric field gradients and quadrupole couplings", "method": {"name": "r²SCAN+rVV10", "program": "dft", "known_error": "In our tests on 74 crystals, 83 quadrupole couplings of various elements lay typically 10% from the measured ones, and within 25% four times in five, though small ones can be far off."}, "notes": ["The gradients are for atoms at rest. Vzz is the tensor's principal value of largest size. A coupling is the size of eQVzz/h, for the isotope's tabulated quadrupole moment Q (Stone, IAEA, INDC(NDS)-0833, 2021). A site's number counts its element's sites in the structure's order.", "The remaining notes are on the crystal's structure and ground state.", "The gap of a halide in r²SCAN+rVV10 is typically 25 to 35% too narrow, by our tests."], "structure": {"cell": {"a": 5.228, "c": 27.181}, "sites": [["Cs", "2a", 0, 0, 0], ["Cs", "4e", 0, 0, 0.1815], ["Cd", "4e", 0, 0, 0.4027], ["Cl", "2b", 0, 0, 0.5], ["Cl", "4e", 0, 0, 0.3079], ["Cl", "8g", 0, 0.5, 0.0936]], "relaxed_in": "r²SCAN+rVV10", "starting_structure": "a calculated one, made by putting other elements into a structure from the Materials Project or the Crystallography Open Database and relaxing it with the learned potential PET-OMat"}, "values": {"sites": {"Cs1": {"Vzz_1e21_V_per_m2": 0.93, "asymmetry": 0.0, "isotope": "133Cs", "quadrupole_coupling_size_MHz": 0.077, "highest_NQR_line_MHz": 0.017}, "Cs2": {"Vzz_1e21_V_per_m2": -1.57, "asymmetry": 0.0, "isotope": "133Cs", "quadrupole_coupling_size_MHz": 0.13, "highest_NQR_line_MHz": 0.028}, "Cd": {"Vzz_1e21_V_per_m2": -2.33, "asymmetry": 0.0}, "Cl1": {"Vzz_1e21_V_per_m2": 12.4, "asymmetry": 0.0, "Vzz_axis": "along c (towards a neighbouring Cd)", "isotope": "35Cl", "quadrupole_coupling_size_MHz": 24.4, "highest_NQR_line_MHz": 12.2}, "Cl2": {"Vzz_1e21_V_per_m2": 7.57, "asymmetry": 0.0, "Vzz_axis": "along c (towards a neighbouring Cd)", "isotope": "35Cl", "quadrupole_coupling_size_MHz": 15.0, "highest_NQR_line_MHz": 7.48}, "Cl3": {"Vzz_1e21_V_per_m2": 11.7, "asymmetry": 0.05, "Vzz_axis": "at right angles to c (towards a neighbouring Cd)", "isotope": "35Cl", "quadrupole_coupling_size_MHz": 23.2, "highest_NQR_line_MHz": 11.6}}}, "ground_state": {"method": "r²SCAN+rVV10", "program": "dft", "energy_above_hull_meV_per_atom": 0, "magnetic_order": "none"}, "notes_on_the_results": {"notes": ["By Löwdin's projections, Cl1's p orbital along the axis of Vzz holds 1.80 electrons, and the two across it 1.90 each on average; Cl2's p orbital along the axis of Vzz holds 1.80 electrons, and the two across it 1.88 each on average; Cl3's p orbital along the axis of Vzz holds 1.80 electrons, and the two across it 1.89 each on average. These counts move charge from anions to cations, so they compare only between sites with like neighbours, and to about 0.03 electron. In our tests an imbalance of under 0.2 electron followed the gradient poorly."]}, "run_times": {"this_property": ["r²SCAN+rVV10 single point with electric field gradients (12 atoms, 100 k-points): 27 s on 4 vCPUs (Intel Xeon).", "r²SCAN+rVV10 single point (12 atoms, 100 k-points): 32 s on 4 vCPUs (Intel Xeon).", "Together these used 3.9 vCPU-minutes."]}}